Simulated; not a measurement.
{"formula": "RbPdH3", "space_group": "P6_3/mmc", "property": "optical response and colour of a metal", "method": {"name": "r²SCAN", "program": "dft", "known_error": "In our tests on 21 metals, its reflectance near 633 nm missed the measured one by 4 percentage points in the median, but by 19 to 28 in copper, TiN and AuAl₂, and in an earlier test by 38 in VN."}, "notes": ["The spectrum is that of independent particles, without local fields or spin–orbit coupling. The free electrons' damping isn't calculated, but taken as 0.1 eV. The transitions between bands are smeared by 0.1 eV, and their lifetimes, which would smooth peaks and dips, are left out.", "The lowest plasmon is taken as the first energy at which ε₁ rises through zero with an ε₂ under 2, or under 5 if that zero is sharp. The strongest peak of energy loss can lie far higher."], "caution": "Some of these results are doubtful; see the notes after them.", "values": {"unscreened_plasma_energy_of_free_electrons_eV": 3.41, "least_unscreened_plasma_energy_over_polarisations_eV": 0.6, "polarisation_of_plasmon_and_onset": "along c", "lowest_plasmon_eV": 3.5, "interband_onset_eV": null, "width_of_clear_window_above_plasmon_eV": 1.61, "reflectance_percent": {"450 nm": 39, "550 nm": 39, "633 nm": 39, "650 nm": 38}, "permittivity_at_633_nm": {"ε1": -0.13, "ε2": 0.3}, "interband_ε2": {"0.5 eV": 1.8, "0.75 eV": 0.26, "1 eV": 0.17, "1.25 eV": 0.15, "1.5 eV": 0.14, "2 eV": 0.15, "3 eV": 0.2, "5 eV": 1.6}, "plasmonic_quality_−ε1/ε2_at_633_nm": 0.43, "colour_CIELAB": {"L*": 69, "a*": 0, "b*": 0, "C*": 0}, "sunlight_absorbed_by_an_opaque_piece_percent": 62, "daylight_through_a_10_nm_film_percent": 81, "width_of_hyperbolic_range_eV": 2.81, "absorption_of_a_small_sphere_in_water_um2_per_um3": {"400 to 700 nm": 38, "700 to 1350 nm": 0.82}, "mean_interband_ε2_from_800_to_2500_nm": 0.3}, "structure": {"cell": {"a": 5.976, "c": 5.25}, "sites": [["Rb", "2c", "1/3", "2/3", 0.25], ["Pd", "2a", 0, 0, 0], ["H", "6h", 0.8807, 0.7614, 0.25]], "relaxed_in": "r²SCAN", "starting_structure": "a calculated one, made by putting other elements into a structure from the Materials Project or the Crystallography Open Database and relaxing it with the learned potential PET-OMat"}, "ground_state": {"method": "r²SCAN", "program": "dft", "energy_above_hull_meV_per_atom": 36, "magnetic_order": "none"}, "notes_on_the_results": {"notes": ["A reflectance is a flat surface's at normal incidence, and the colour is that of its mirror reflection in daylight. They and ε are means over polarisations. The film is free-standing, and the sunlight is AM1.5G. The sphere is far smaller than the wavelength, and a value for a range is a mean over photon energy.", "The crystal is so anisotropic that the film is calculated from the whole tensor of ε, and not from its mean. The film's value is the daylight that passes through flat grains which are much wider than the wavelength, averaged over all their orientations, for unpolarised light that falls face on. A single crystal 10 nm thick would pass 55 to 95%, depending on its orientation. A film whose grains are far smaller than its thickness would pass 73%, by Bruggeman's effective medium. We haven't tested either model of the grains against a measured film, and grains of a size between them can give a value outside both.", "The free electrons' plasma energy is 3.41 eV (0.6 across c and 5.8 along c). The plasmon is given for light polarised along c, where the crystal conducts best. With the transitions between bands, the lowest plasmon lies at 3.50 eV, where that polarisation's ε₁ rises through zero and ε₂, with the free electrons' part, is 0.20. By axis, the lowest plasmons are: 0.58 eV (a zero at 0.19 eV is too damped) across c and 3.50 eV along c.", "Up to 8 eV, the mean ε₂ of the transitions between bands has local peaks of 2.4 at 4.2 eV, 3.8 at 6.8 eV and 3.5 at 7.4 eV. For light polarised along c, the ε₂ of the transitions between bands is already over 1 at 0.3 eV, the lowest energy that is looked at, so no onset is given. But it falls under 1 higher up. Counting only energies below 5 eV, it stays there longest from 0.56 eV, and that stretch ends at 5.11 eV. It stays under 1 from the plasmon up to 5.11 eV, which is a clear window of 1.61 eV.", "At 633 nm, by axis, ε is 3.6 + 0.22i across c and −7.6 + 0.46i along c. Depending on the polarisation, it reflects 10% across c and 96% along c, a contrast of 87 points by the unrounded values.", "Between 0.5 and 5 eV, a small sphere of it in water absorbs with its most prominent peak at 2.50 eV, where its cross-section for each volume is 395 μm² per μm³ and ε is −3.5 + 0.22i for the polarisation that absorbs most. The sphere's plasmon needs ε₁ near −3.5 and a small ε₂.", "From 0.62 eV to 3.43 eV the crystal is hyperbolic: ε₁ is negative for one polarisation and positive for another, and in both larger in size than ε₂. The loss matters least at 1.96 eV, where ε is 3.6 + 0.22i across c and −7.6 + 0.46i along c. Its lower end is set by the positive ε₁, and just beyond it ε is 0.45 + 0.64i across c. Its upper end is set by the negative ε₁, and just beyond it ε is −0.14 + 0.16i along c.", "Its free electrons move almost only along one direction. Such a metal often opens a gap by a Peierls distortion, which needs a larger cell or less symmetry than the relaxation allows."]}, "run_times": {"this_property": ["r²SCAN single point with independent-particle optics (10 atoms, 8×8×8 k-mesh, 91 bands, k·p interpolation between the k-points): 32 s on 4 vCPUs (Intel Xeon)."]}}